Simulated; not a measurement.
{"formula": "CaMg2N2", "space_group": "P-3m1", "property": "point defect", "of": {"defect": "interstitial Ca"}, "method": {"name": "r²SCAN supercell at one k-point, searched from several starting structures in PBEsol, corrected for its size, and set against HSE06's band edges", "program": "VASP 6.6.1, with our DFT code for the band edges and the permittivity, and pydefect 0.10.1 for the correction"}, "notes": ["Charges from +2 to 0 were calculated, in a supercell of 90 atoms whose images lie 10.6 Å apart. There, at one mean-value k-point, away from Γ, VASP relaxed six defect structures with PBEsol, and then, with r²SCAN, the best at each charge that the defect held. A relaxation stops, often at its first step in the second functional, once it is predicted to gain under 4 meV more in the first or 8 meV in the second, and that gain is counted. One that runs out of steps may have up to 50 meV left. The size correction (after Kumagai and Oba) uses a static permittivity of 13 to 21 by axis.", "Aligned by the mean electrostatic potential, HSE06's valence-band top lies 0.53 eV below r²SCAN's, and its conduction-band bottom 0.04 eV below r²SCAN's, whose gap is 2.77 eV with the supercell's settings. Unless it is said below, a deep level stays put while those edges move, so its depth changes by that edge's shift.", "N₂ is taken as no richer than at 1000 K and 1 bar, and all else is at 0 K.", "Only its likeliest places were calculated, so a lower one may have been missed. Only the nearest neighbours are listed, so longer bonds may be left out. HSE06 often makes so wide a gap too narrow, by a few tenths of an eV or, in the widest, by over 2 eV, so levels may lie further from one edge or both than is given, and one just inside the true gap may be missed. The edges' error also passes into the formation energies of charged states, and of those with a shallow or localised carrier.", "The remaining notes are on the crystal's structure and ground state.", "The gap in r²SCAN is typically 20 to 30% too narrow, by our tests."], "caution": "Some of these results are doubtful; see the notes after them.", "values": {"host_band_gap_eV": 3.25, "stable_charges": [2, 1, 0], "further_charges_may_be_stable": true, "transition_levels": [{"charges": "+2/+1", "above_valence_band_eV": 3.19, "below_conduction_band_eV": 0.06, "kind": "shallow donor"}, {"charges": "+1/0", "above_valence_band_eV": 3.24, "below_conduction_band_eV": 0.02, "kind": "shallow donor"}], "formation_energy_with_fermi_level_at_valence_band_top_eV": {"+2": 0.74, "+1": 3.94, "0": 7.18}, "formation_energy_with_fermi_level_in_mid_gap_eV": 4.0, "growth_for_these_energies": {"favours_the_defect": "most", "chemical_potentials_from_elements_at_0_K_eV": {"Ca": -0.22}, "in_equilibrium_with": ["solid CaMg₂ from the Materials Project", "solid Ca₂N from the Materials Project"]}, "opposite_growth": {"chemical_potentials_from_elements_at_0_K_eV": {"Ca": -1.14}, "in_equilibrium_with": ["N₂ gas at 1000 K and 1 bar", "solid Mg₃N₂ from the Materials Project"], "adds_to_formation_energy_eV": 0.92}}, "structure": {"cell": {"a": 3.53, "c": 6.056}, "sites": [["Ca", "1a", 0, 0, 0], ["Mg", "2d", "1/3", "2/3", 0.3598], ["N", "2d", "1/3", "2/3", 0.7331]], "relaxed_in": "r²SCAN", "starting_structure": "a calculated one from the Materials Project"}, "ground_state": {"method": "r²SCAN", "program": "our DFT code", "energy_above_hull_meV_per_atom": 0, "magnetic_order": "none"}, "notes_on_the_results": {"notes": ["The level (+2/+1) is shallow: no deeper state of its electron was found by a search that began in PBEsol, and a hydrogen-like model with a calculated band mass of 0.25 free-electron masses binds it by roughly 0.059 eV. The level (+1/0) is shallow: no deeper state of its electron was found by a search that began in PBEsol, and a hydrogen-like model with a calculated band mass of 0.25 free-electron masses binds it by roughly 0.015 eV.", "At a charge of +2, it has 6 N at 2.41 Å and 6 Mg at 2.45 Å.", "From its element at 0 K, whatever else that would form, it costs 0.22 eV less.", "No run was made at a negative charge, since the search stops where PBEsol shows no level of the defect's own for more electrons, so such a state isn't ruled out."], "on_the_method": {"known_error": "This sort of defect wasn't checked systematically, but donors' levels deeper than 0.1 eV were 0.4 eV from measured ones on average, and anion vacancies' 0.6 eV; formation energies were 0.5 eV off for Schottky and Frenkel pairs, nearly all in halides, and a like calculation of neutral oxygen vacancies was 0.8 eV off."}}, "run_times": {"this_property": ["Our DFT code, r²SCAN single point (5 atoms, 196 k-points): 4 s on 4 vCPUs (AMD EPYC).", "Our DFT code, HSE06 single point with band energies (5 atoms, 196 k-points, bands at 2 k-points): 14 s on 16 vCPUs (AMD EPYC).", "Our DFT code, r²SCAN single point with band energies (5 atoms, 320 k-points, bands at 4 k-points): 5 s on 4 vCPUs (AMD EPYC).", "Our DFT code, r²SCAN DFPT Γ-point phonons, permittivity and Born charges with their ground state (5 atoms, 288 k-points, further k-points of its own for the field's response): 13 s on 16 vCPUs (AMD EPYC).", "pydefect, finite-size charge corrections, 6 runs: 2 to 4 s each on 4 vCPUs (AMD EPYC), summing to 17 s.", "Its runs, timed or not, include those on the perfect crystal, and any on an element, but not those behind its hull of competing phases."]}}